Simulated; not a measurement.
{"material": "amorphous Zr₀.₈Ti₀.₂O₁.₄₅N₀.₃₆ on 4H-SiC", "family": "amorphous insulators on GaN and silicon carbide", "design": {"channel": "4H-SiC", "host": "Zr", "guest": "Ti", "share": 0.2, "nitrogen": 0.2}, "what": "one periodic stack of amorphous Zr₀.₈Ti₀.₂O₁.₄₅N₀.₃₆ and 4H-SiC(0001), with two interfaces", "formula": "Ti7Zr28C120H24N16O58Si120", "method": "Quenched from the melt with the learned potential PET-MAD, and partly relaxed in r²SCAN with the channel's inner planes held. The barriers use this stack's line-up, HSE06 edges for the channel, and dielectric-dependent PBE0 edges for the vibrating glass. The channel is two mirrored halves, whose backs are capped with hydrogen and face each other across a gap.", "check_against_measurements": {"summary": "Barriers for holes were compared with 18 photoemission values from three groups, mostly of simple oxides on GaN. A change of insulator within one group's values was 0.63 eV off, against 1.03 eV for predicting no change, but among the metal oxides alone it was hardly better than predicting no change. Barriers for electrons failed the same check (1.6 eV off, no better than no change), and oxynitrides, the interface's own dipole and the other properties are unchecked.", "properties": {"barrier for holes": {"bar": "missed, with an error in a change of 0.63 eV, where 0.5 was allowed and predicting no change gives 1.03", "least_change_taken_as_resolved": "0.65 eV"}}, "failed": {"barrier for electrons": "an error in a change of 1.63 eV, against a bar of 0.50 and 1.60 for predicting no change"}}, "known_limit": "Against 12 measured cases on GaN and SiC, ten of this method's conduction edges were within about 0.8 eV, as often high as low. MgO's was about 3 eV too low, and that of an oxide of Al and Ti 1.5 eV too high. So a change in the barrier for electrons between insulators was no better than predicting none.", "caveats": ["By our own rule, a cell is partly crystallised if its cations' strongest Bragg peak is over half a perfect crystal's. Glassy ones have 0.15 to 0.4 of it, and some lie between.", "The hybrid's gaps of these glasses can miss those of real films by about 2 eV either way. Silica's is 9.9 eV against a measured 8.9 (Afanas'ev and Stesmans, 2000), and MgO's barriers on GaN are 2.3 eV for holes and 0.1 for electrons, against a measured 1.2 and 2.8 (Supardan and colleagues, 2019)."], "quench_ps": 13.8, "partly_crystallised": false, "strongest_bragg_peak_of_the_cations": 0.299, "barriers_ev": {"electrons": -0.022, "holes": 1.009}, "r2scan_gap_at_one_k_point_ev": 1.463, "largest_force_left_ev_angstrom": 0.056, "structure_from_learned_potential": {"lattice_angstrom": [[9.228, 5.328, 0.0], [-9.228, 5.328, 0.0], [0.0, 0.0, 44.02]], "sites_fractional": [["Si", 0.9992, 0.5003, 0.6218], ["Si", 0.1695, 0.8387, 0.6225], ["Si", 0.9994, 0.0064, 0.6249], ["Si", 0.1718, 0.335, 0.6241], ["Si", 0.3332, 0.6694, 0.6222], ["Si", 0.3327, 0.168, 0.6227], ["Si", 0.5058, 0.5082, 0.625], ["Si", 0.6661, 0.8379, 0.6232], ["Si", 0.5013, 0.003, 0.6244], ["Si", 0.6673, 0.3357, 0.6225], ["Si", 0.8345, 0.6692, 0.6201], ["Si", 0.8308, 0.1694, 0.6239], ["C", 0.1667, 0.6691, 0.6082], ["C", 0.3365, 0.0035, 0.6086], ["C", 0.1668, 0.1678, 0.6086], ["C", 0.336, 0.5032, 0.6096], ["C", 0.5002, 0.8367, 0.6088], ["C", 0.5, 0.3375, 0.6098], ["C", 0.6681, 0.6722, 0.6082], ["C", 0.8328, 0.0035, 0.6093], ["C", 0.666, 0.1683, 0.6086], ["C", 0.8329, 0.5007, 0.6074], ["C", 0.002, 0.8394, 0.6088], ["C", 0.0018, 0.3334, 0.6097], ["Si", 0.1667, 0.6671, 0.5654], ["Si", 0.3343, 0.0007, 0.5656], ["Si", 0.1664, 0.1665, 0.5657], ["Si", 0.3339, 0.5003, 0.566], ["Si", 0.5002, 0.8343, 0.5656], ["Si", 0.4997, 0.3342, 0.5661], ["Si", 0.6664, 0.6677, 0.5654], ["Si", 0.8333, 0.0006, 0.566], ["Si", 0.6663, 0.1664, 0.5657], ["Si", 0.833, 0.4997, 0.5649], ["Si", 0.0007, 0.8352, 0.5656], ["Si", 0.0003, 0.3328, 0.566], ["C", 0.1667, 0.5, 0.5512], ["C", 0.3333, 0.8333, 0.5512], ["C", 0.1667, 1.0, 0.5512], ["C", 0.3333, 0.3333, 0.5512], ["C", 0.5, 0.6667, 0.5512], ["C", 0.5, 0.1667, 0.5512], ["C", 0.6667, 0.5, 0.5512], ["C", 0.8333, 0.8333, 0.5512], ["C", 0.6667, 1.0, 0.5512], ["C", 0.8333, 0.3333, 0.5512], ["C", 0.0, 0.6667, 0.5512], ["C", 0.0, 0.1667, 0.5512], ["Si", 0.1667, 0.5, 0.5081], ["Si", 0.3333, 0.8333, 0.5081], ["Si", 0.1667, 1.0, 0.5081], ["Si", 0.3333, 0.3333, 0.5081], ["Si", 0.5, 0.6667, 0.5081], ["Si", 0.5, 0.1667, 0.5081], ["Si", 0.6667, 0.5, 0.5081], ["Si", 0.8333, 0.8333, 0.5081], ["Si", 0.6667, 1.0, 0.5081], ["Si", 0.8333, 0.3333, 0.5081], ["Si", 0.0, 0.6667, 0.5081], ["Si", 0.0, 0.1667, 0.5081], ["C", 0.1667, 0.6667, 0.4938], ["C", 0.3333, 0.0, 0.4938], ["C", 0.1667, 0.1667, 0.4938], ["C", 0.3333, 0.5, 0.4938], ["C", 0.5, 0.8333, 0.4938], ["C", 0.5, 0.3333, 0.4938], ["C", 0.6667, 0.6667, 0.4938], ["C", 0.8333, 0.0, 0.4938], ["C", 0.6667, 0.1667, 0.4938], ["C", 0.8333, 0.5, 0.4938], ["C", 0.0, 0.8333, 0.4938], ["C", 0.0, 0.3333, 0.4938], ["Si", 0.1667, 0.6667, 0.4509], ["Si", 0.3333, 0.0, 0.4509], ["Si", 0.1667, 0.1667, 0.4509], ["Si", 0.3333, 0.5, 0.4509], ["Si", 0.5, 0.8333, 0.4509], ["Si", 0.5, 0.3333, 0.4509], ["Si", 0.6667, 0.6667, 0.4509], ["Si", 0.8333, 0.0, 0.4509], ["Si", 0.6667, 0.1667, 0.4509], ["Si", 0.8333, 0.5, 0.4509], ["Si", 0.0, 0.8333, 0.4509], ["Si", 0.0, 0.3333, 0.4509], ["C", 1.0, 0.5, 0.4368], ["C", 0.1667, 0.8333, 0.4368], ["C", 0.0, 0.0, 0.4368], ["C", 0.1667, 0.3333, 0.4368], ["C", 0.3333, 0.6667, 0.4368], ["C", 0.3333, 0.1667, 0.4368], ["C", 0.5, 0.5, 0.4368], ["C", 0.6667, 0.8333, 0.4368], ["C", 0.5, 1.0, 0.4368], ["C", 0.6667, 0.3333, 0.4368], ["C", 0.8333, 0.6667, 0.4368], ["C", 0.8333, 0.1667, 0.4368], ["Si", 1.0, 0.5, 0.3937], ["Si", 0.1667, 0.8333, 0.3937], ["Si", 0.0, 0.0, 0.3937], ["Si", 0.1667, 0.3333, 0.3937], ["Si", 0.3333, 0.6667, 0.3937], ["Si", 0.3333, 0.1667, 0.3937], ["Si", 0.5, 0.5, 0.3937], ["Si", 0.6667, 0.8333, 0.3937], ["Si", 0.5, 1.0, 0.3937], ["Si", 0.6667, 0.3333, 0.3937], ["Si", 0.8333, 0.6667, 0.3937], ["Si", 0.8333, 0.1667, 0.3937], ["C", 0.1667, 0.6667, 0.3794], ["C", 0.3333, 0.0, 0.3794], ["C", 0.1667, 0.1667, 0.3794], ["C", 0.3333, 0.5, 0.3794], ["C", 0.5, 0.8333, 0.3794], ["C", 0.5, 0.3333, 0.3794], ["C", 0.6667, 0.6667, 0.3794], ["C", 0.8333, 0.0, 0.3794], ["C", 0.6667, 0.1667, 0.3794], ["C", 0.8333, 0.5, 0.3794], ["C", 0.0, 0.8333, 0.3794], ["C", 0.0, 0.3333, 0.3794], ["H", 0.1667, 0.6667, 0.3551], ["H", 0.3333, 0.0, 0.3551], ["H", 0.1667, 0.1667, 0.3551], ["H", 0.3333, 0.5, 0.3551], ["H", 0.5, 0.8333, 0.3551], ["H", 0.5, 0.3333, 0.3551], ["H", 0.6667, 0.6667, 0.3551], ["H", 0.8333, 0.0, 0.3551], ["H", 0.6667, 0.1667, 0.3551], ["H", 0.8333, 0.5, 0.3551], ["H", 0.0, 0.8333, 0.3551], ["H", 0.0, 0.3333, 0.3551], ["Si", 0.0021, 0.5051, 0.9992], ["Si", 0.1659, 0.8368, 0.9979], ["Si", 0.0023, 1.0, 0.0002], ["Si", 0.1718, 0.3356, 0.0], ["Si", 0.3341, 0.6689, 0.9984], ["Si", 0.331, 0.1673, 0.0019], ["Si", 0.5017, 0.5016, 0.9997], ["Si", 0.666, 0.8294, 0.9983], ["Si", 0.4995, 0.9977, 0.0001], ["Si", 0.6648, 0.332, 0.9997], ["Si", 0.8345, 0.6628, 0.9974], ["Si", 0.8333, 0.166, 0.008], ["C", 0.168, 0.6695, 0.0133], ["C", 0.334, 0.0007, 0.014], ["C", 0.1655, 0.1682, 0.0153], ["C", 0.3355, 0.5028, 0.014], ["C", 0.501, 0.8324, 0.014], ["C", 0.5, 0.3344, 0.0144], ["C", 0.6689, 0.6659, 0.0135], ["C", 0.8328, 0.9983, 0.0137], ["C", 0.6659, 0.1659, 0.0146], ["C", 0.8335, 0.4977, 0.0139], ["C", 0.9985, 0.8315, 0.0137], ["C", 0.002, 0.3354, 0.0129], ["Si", 0.167, 0.6679, 0.0565], ["Si", 0.3328, 0.9992, 0.057], ["Si", 0.1668, 0.167, 0.0576], ["Si", 0.3345, 0.501, 0.0569], ["Si", 0.4995, 0.8322, 0.0568], ["Si", 0.5003, 0.3344, 0.0573], ["Si", 0.667, 0.6663, 0.0565], ["Si", 0.8328, 0.9985, 0.0578], ["Si", 0.6659, 0.1665, 0.0581], ["Si", 0.8336, 0.5006, 0.0568], ["Si", 0.9997, 0.8323, 0.0565], ["Si", 0.0011, 0.3347, 0.0577], ["C", 0.1667, 0.5, 0.0714], ["C", 0.3333, 0.8333, 0.0714], ["C", 0.1667, 1.0, 0.0714], ["C", 0.3333, 0.3333, 0.0714], ["C", 0.5, 0.6667, 0.0714], ["C", 0.5, 0.1667, 0.0714], ["C", 0.6667, 0.5, 0.0714], ["C", 0.8333, 0.8333, 0.0714], ["C", 0.6667, 1.0, 0.0714], ["C", 0.8333, 0.3333, 0.0714], ["C", 0.0, 0.6667, 0.0714], ["C", 0.0, 0.1667, 0.0714], ["Si", 0.1667, 0.5, 0.1144], ["Si", 0.3333, 0.8333, 0.1144], ["Si", 0.1667, 1.0, 0.1144], ["Si", 0.3333, 0.3333, 0.1144], ["Si", 0.5, 0.6667, 0.1144], ["Si", 0.5, 0.1667, 0.1144], ["Si", 0.6667, 0.5, 0.1144], ["Si", 0.8333, 0.8333, 0.1144], ["Si", 0.6667, 1.0, 0.1144], ["Si", 0.8333, 0.3333, 0.1144], ["Si", 0.0, 0.6667, 0.1144], ["Si", 0.0, 0.1667, 0.1144], ["C", 0.1667, 0.6667, 0.1287], ["C", 0.3333, 0.0, 0.1287], ["C", 0.1667, 0.1667, 0.1287], ["C", 0.3333, 0.5, 0.1287], ["C", 0.5, 0.8333, 0.1287], ["C", 0.5, 0.3333, 0.1287], ["C", 0.6667, 0.6667, 0.1287], ["C", 0.8333, 0.0, 0.1287], ["C", 0.6667, 0.1667, 0.1287], ["C", 0.8333, 0.5, 0.1287], ["C", 0.0, 0.8333, 0.1287], ["C", 0.0, 0.3333, 0.1287], ["Si", 0.1667, 0.6667, 0.1716], ["Si", 0.3333, 0.0, 0.1716], ["Si", 0.1667, 0.1667, 0.1716], ["Si", 0.3333, 0.5, 0.1716], ["Si", 0.5, 0.8333, 0.1716], ["Si", 0.5, 0.3333, 0.1716], ["Si", 0.6667, 0.6667, 0.1716], ["Si", 0.8333, 0.0, 0.1716], ["Si", 0.6667, 0.1667, 0.1716], ["Si", 0.8333, 0.5, 0.1716], ["Si", 0.0, 0.8333, 0.1716], ["Si", 0.0, 0.3333, 0.1716], ["C", 1.0, 0.5, 0.1858], ["C", 0.1667, 0.8333, 0.1858], ["C", 0.0, 0.0, 0.1858], ["C", 0.1667, 0.3333, 0.1858], ["C", 0.3333, 0.6667, 0.1858], ["C", 0.3333, 0.1667, 0.1858], ["C", 0.5, 0.5, 0.1858], ["C", 0.6667, 0.8333, 0.1858], ["C", 0.5, 1.0, 0.1858], ["C", 0.6667, 0.3333, 0.1858], ["C", 0.8333, 0.6667, 0.1858], ["C", 0.8333, 0.1667, 0.1858], ["Si", 1.0, 0.5, 0.2288], ["Si", 0.1667, 0.8333, 0.2288], ["Si", 0.0, 0.0, 0.2288], ["Si", 0.1667, 0.3333, 0.2288], ["Si", 0.3333, 0.6667, 0.2288], ["Si", 0.3333, 0.1667, 0.2288], ["Si", 0.5, 0.5, 0.2288], ["Si", 0.6667, 0.8333, 0.2288], ["Si", 0.5, 1.0, 0.2288], ["Si", 0.6667, 0.3333, 0.2288], ["Si", 0.8333, 0.6667, 0.2288], ["Si", 0.8333, 0.1667, 0.2288], ["C", 0.1667, 0.6667, 0.2431], ["C", 0.3333, 0.0, 0.2431], ["C", 0.1667, 0.1667, 0.2431], ["C", 0.3333, 0.5, 0.2431], ["C", 0.5, 0.8333, 0.2431], ["C", 0.5, 0.3333, 0.2431], ["C", 0.6667, 0.6667, 0.2431], ["C", 0.8333, 0.0, 0.2431], ["C", 0.6667, 0.1667, 0.2431], ["C", 0.8333, 0.5, 0.2431], ["C", 0.0, 0.8333, 0.2431], ["C", 0.0, 0.3333, 0.2431], ["H", 0.1667, 0.6667, 0.2674], ["H", 0.3333, 0.0, 0.2674], ["H", 0.1667, 0.1667, 0.2674], ["H", 0.3333, 0.5, 0.2674], ["H", 0.5, 0.8333, 0.2674], ["H", 0.5, 0.3333, 0.2674], ["H", 0.6667, 0.6667, 0.2674], ["H", 0.8333, 0.0, 0.2674], ["H", 0.6667, 0.1667, 0.2674], ["H", 0.8333, 0.5, 0.2674], ["H", 0.0, 0.8333, 0.2674], ["H", 0.0, 0.3333, 0.2674], ["O", 0.9924, 0.5038, 0.6586], ["N", 0.7857, 0.7565, 0.886], ["Zr", 0.107, 0.3094, 0.7515], ["Zr", 0.4375, 0.5222, 0.738], ["O", 0.329, 0.8302, 0.7133], ["Zr", 0.3583, 0.9931, 0.876], ["O", 0.1856, 0.3539, 0.963], ["Zr", 0.5859, 0.5445, 0.8023], ["O", 0.9833, 0.2593, 0.8543], ["O", 0.7498, 0.3544, 0.7229], ["O", 0.8889, 0.7148, 0.7112], ["Zr", 0.9875, 0.5565, 0.8081], ["O", 0.2136, 0.0419, 0.7136], ["O", 0.811, 0.1654, 0.6614], ["O", 0.7242, 0.1369, 0.8221], ["N", 0.6691, 0.8243, 0.9597], ["O", 0.1908, 0.3277, 0.6609], ["N", 0.0161, 0.1799, 0.714], ["O", 0.5112, 0.9977, 0.9634], ["Zr", 0.4758, 0.4525, 0.8708], ["O", 0.6315, 0.9852, 0.772], ["N", 0.6511, 0.3143, 0.9613], ["O", 0.5645, 0.1443, 0.8713], ["O", 0.2945, 0.3068, 0.7282], ["O", 0.5088, 0.6694, 0.9066], ["Ti", 0.3181, 0.001, 0.6851], ["O", 0.1327, 0.8994, 0.8915], ["Zr", 0.726, 0.2123, 0.7566], ["Zr", 0.986, 0.8559, 0.7934], ["Zr", 0.6983, 0.6796, 0.9312], ["O", 0.4639, 0.3839, 0.7734], ["O", 0.952, 0.7208, 0.8329], ["N", 0.9949, 0.0307, 0.6642], ["Ti", 0.1566, 0.1756, 0.6871], ["O", 0.8374, 0.6656, 0.6575], ["O", 0.4866, 0.1472, 0.7126], ["O", 0.3469, 0.2941, 0.845], ["Zr", 0.012, 0.6676, 0.683], ["Zr", 0.509, 0.0157, 0.8075], ["O", 0.1554, 0.5429, 0.7881], ["O", 0.9204, 0.2542, 0.7738], ["O", 0.319, 0.1709, 0.9648], ["Zr", 0.7509, 0.1499, 0.8701], ["O", 0.8029, 0.9769, 0.8506], ["Zr", 0.7082, 0.8523, 0.759], ["Ti", 0.3072, 0.4928, 0.9361], ["O", 0.6464, 0.4831, 0.8417], ["N", 0.4893, 0.6121, 0.8402], ["Zr", 0.1706, 0.7024, 0.9304], ["O", 0.486, 0.6493, 0.7778], ["Zr", 0.8245, 0.5879, 0.8687], ["Zr", 0.3704, 0.1763, 0.7468], ["Zr", 0.617, 0.8015, 0.8678], ["O", 0.7196, 0.1002, 0.7158], ["Zr", 0.0395, 0.4434, 0.8754], ["Zr", 0.8313, 0.5659, 0.7451], ["Zr", 0.3444, 0.6657, 0.8166], ["O", 0.4727, 0.8596, 0.8425], ["Zr", 0.699, 0.6896, 0.6888], ["N", 0.5, 0.0015, 0.665], ["Ti", 0.4568, 0.8145, 0.6861], ["O", 0.5331, 0.534, 0.6616], ["O", 0.6271, 0.5403, 0.7235], ["N", 0.3332, 0.6699, 0.9586], ["O", 0.9845, 0.5971, 0.9011], ["O", 0.5178, 0.7129, 0.7133], ["O", 0.8808, 0.4468, 0.8482], ["N", 0.6562, 0.4659, 0.9059], ["N", 0.0654, 0.0291, 0.8297], ["O", 0.0067, 0.511, 0.9616], ["O", 0.1703, 0.6008, 0.8443], ["Ti", 0.6572, 0.2003, 0.6892], ["O", 0.186, 0.5132, 0.9101], ["O", 0.496, 0.4956, 0.9612], ["O", 0.0291, 0.5831, 0.7231], ["O", 0.3392, 0.6807, 0.6599], ["O", 0.66, 0.8412, 0.6614], ["O", 0.6519, 0.9683, 0.8981], ["O", 0.24, 0.5169, 0.7371], ["O", 0.0404, 0.0785, 0.9054], ["O", 0.2191, 0.0496, 0.7776], ["O", 0.7861, 0.8852, 0.716], ["O", 0.3405, 0.0349, 0.8306], ["O", 0.3486, 0.8351, 0.9049], ["Zr", 0.9773, 0.9467, 0.8723], ["Zr", 0.5237, 0.859, 0.9351], ["N", 0.1744, 0.8455, 0.6618], ["O", 0.6689, 0.327, 0.6597], ["O", 0.5284, 0.1663, 0.7755], ["N", 0.04, 0.7123, 0.7733], ["Zr", 0.2052, 0.6919, 0.7509], ["Ti", 0.2435, 0.1527, 0.8153], ["Ti", 0.8571, 0.0537, 0.6914], ["O", 0.3528, 0.8204, 0.7872], ["O", 0.0125, 0.0092, 0.9641], ["O", 0.3652, 0.1268, 0.91], ["N", 0.1657, 0.8473, 0.9589], ["N", 0.7643, 0.6875, 0.7792], ["Zr", 0.931, 0.1315, 0.8121], ["O", 0.8516, 0.3096, 0.903], ["O", 0.3559, 0.3785, 0.9106], ["O", 0.8132, 0.4279, 0.7815], ["Zr", 0.8208, 0.4505, 0.9341], ["Zr", 0.4865, 0.3094, 0.9347], ["Zr", 0.1571, 0.0195, 0.933], ["N", 0.8933, 0.9791, 0.7801], ["N", 0.8272, 0.6406, 0.9587], ["O", 0.3197, 0.1534, 0.6605], ["O", 0.1562, 0.2594, 0.7936]]}, "structure_after_r2scan": {"lattice_angstrom": [[9.228, 5.328, 0.0], [-9.228, 5.328, 0.0], [0.0, 0.0, 44.02]], "sites_fractional": [["Si", 0.9989, 0.499, 0.6216], ["Si", 0.1678, 0.8358, 0.6221], ["Si", 0.9982, 0.0044, 0.6245], ["Si", 0.1715, 0.3333, 0.6239], ["Si", 0.3332, 0.6675, 0.622], ["Si", 0.3316, 0.166, 0.6224], ["Si", 0.5052, 0.5057, 0.6246], ["Si", 0.6658, 0.8354, 0.6231], ["Si", 0.5, 0.0003, 0.6241], ["Si", 0.6663, 0.3327, 0.6227], ["Si", 0.8342, 0.6672, 0.6201], ["Si", 0.8297, 0.1672, 0.6238], ["C", 0.1666, 0.6671, 0.6081], ["C", 0.3354, 0.0017, 0.6083], ["C", 0.1663, 0.1664, 0.6083], ["C", 0.3356, 0.5016, 0.6094], ["C", 0.4999, 0.8347, 0.6086], ["C", 0.4995, 0.3352, 0.6098], ["C", 0.6681, 0.6703, 0.6081], ["C", 0.8317, 0.0018, 0.6092], ["C", 0.6653, 0.1663, 0.6085], ["C", 0.832, 0.4987, 0.6075], ["C", 0.0009, 0.8374, 0.6086], ["C", 0.0012, 0.3319, 0.6098], ["Si", 0.1668, 0.6668, 0.5653], ["Si", 0.3341, 0.0003, 0.5655], ["Si", 0.1662, 0.1662, 0.5656], ["Si", 0.3338, 0.5, 0.566], ["Si", 0.5002, 0.834, 0.5656], ["Si", 0.4997, 0.3338, 0.566], ["Si", 0.6665, 0.6674, 0.5654], ["Si", 0.8331, 0.0002, 0.5659], ["Si", 0.6661, 0.166, 0.5656], ["Si", 0.8327, 0.4992, 0.565], ["Si", 0.0004, 0.835, 0.5655], ["Si", 0.0002, 0.3325, 0.5661], ["C", 0.1667, 0.5, 0.5512], ["C", 0.3333, 0.8333, 0.5512], ["C", 0.1667, 1.0, 0.5512], ["C", 0.3333, 0.3333, 0.5512], ["C", 0.5, 0.6667, 0.5512], ["C", 0.5, 0.1667, 0.5512], ["C", 0.6667, 0.5, 0.5512], ["C", 0.8333, 0.8333, 0.5512], ["C", 0.6667, 1.0, 0.5512], ["C", 0.8333, 0.3333, 0.5512], ["C", 0.0, 0.6667, 0.5512], ["C", 0.0, 0.1667, 0.5512], ["Si", 0.1667, 0.5, 0.5081], ["Si", 0.3333, 0.8333, 0.5081], ["Si", 0.1667, 1.0, 0.5081], ["Si", 0.3333, 0.3333, 0.5081], ["Si", 0.5, 0.6667, 0.5081], ["Si", 0.5, 0.1667, 0.5081], ["Si", 0.6667, 0.5, 0.5081], ["Si", 0.8333, 0.8333, 0.5081], ["Si", 0.6667, 1.0, 0.5081], ["Si", 0.8333, 0.3333, 0.5081], ["Si", 0.0, 0.6667, 0.5081], ["Si", 0.0, 0.1667, 0.5081], ["C", 0.1667, 0.6667, 0.4938], ["C", 0.3333, 0.0, 0.4938], ["C", 0.1667, 0.1667, 0.4938], ["C", 0.3333, 0.5, 0.4938], ["C", 0.5, 0.8333, 0.4938], ["C", 0.5, 0.3333, 0.4938], ["C", 0.6667, 0.6667, 0.4938], ["C", 0.8333, 0.0, 0.4938], ["C", 0.6667, 0.1667, 0.4938], ["C", 0.8333, 0.5, 0.4938], ["C", 0.0, 0.8333, 0.4938], ["C", 0.0, 0.3333, 0.4938], ["Si", 0.1667, 0.6667, 0.4509], ["Si", 0.3333, 0.0, 0.4509], ["Si", 0.1667, 0.1667, 0.4509], ["Si", 0.3333, 0.5, 0.4509], ["Si", 0.5, 0.8333, 0.4509], ["Si", 0.5, 0.3333, 0.4509], ["Si", 0.6667, 0.6667, 0.4509], ["Si", 0.8333, 0.0, 0.4509], ["Si", 0.6667, 0.1667, 0.4509], ["Si", 0.8333, 0.5, 0.4509], ["Si", 0.0, 0.8333, 0.4509], ["Si", 0.0, 0.3333, 0.4509], ["C", 1.0, 0.5, 0.4368], ["C", 0.1667, 0.8333, 0.4368], ["C", 0.0, 0.0, 0.4368], ["C", 0.1667, 0.3333, 0.4368], ["C", 0.3333, 0.6667, 0.4368], ["C", 0.3333, 0.1667, 0.4368], ["C", 0.5, 0.5, 0.4368], ["C", 0.6667, 0.8333, 0.4368], ["C", 0.5, 1.0, 0.4368], ["C", 0.6667, 0.3333, 0.4368], ["C", 0.8333, 0.6667, 0.4368], ["C", 0.8333, 0.1667, 0.4368], ["Si", 1.0, 0.5, 0.3937], ["Si", 0.1667, 0.8333, 0.3937], ["Si", 0.0, 0.0, 0.3937], ["Si", 0.1667, 0.3333, 0.3937], ["Si", 0.3333, 0.6667, 0.3937], ["Si", 0.3333, 0.1667, 0.3937], ["Si", 0.5, 0.5, 0.3937], ["Si", 0.6667, 0.8333, 0.3937], ["Si", 0.5, 1.0, 0.3937], ["Si", 0.6667, 0.3333, 0.3937], ["Si", 0.8333, 0.6667, 0.3937], ["Si", 0.8333, 0.1667, 0.3937], ["C", 0.1667, 0.6667, 0.3794], ["C", 0.3333, 0.0, 0.3794], ["C", 0.1667, 0.1667, 0.3794], ["C", 0.3333, 0.5, 0.3794], ["C", 0.5, 0.8333, 0.3794], ["C", 0.5, 0.3333, 0.3794], ["C", 0.6667, 0.6667, 0.3794], ["C", 0.8333, 0.0, 0.3794], ["C", 0.6667, 0.1667, 0.3794], ["C", 0.8333, 0.5, 0.3794], ["C", 0.0, 0.8333, 0.3794], ["C", 0.0, 0.3333, 0.3794], ["H", 0.1667, 0.6667, 0.3551], ["H", 0.3333, 0.0, 0.3551], ["H", 0.1667, 0.1667, 0.3551], ["H", 0.3333, 0.5, 0.3551], ["H", 0.5, 0.8333, 0.3551], ["H", 0.5, 0.3333, 0.3551], ["H", 0.6667, 0.6667, 0.3551], ["H", 0.8333, 0.0, 0.3551], ["H", 0.6667, 0.1667, 0.3551], ["H", 0.8333, 0.5, 0.3551], ["H", 0.0, 0.8333, 0.3551], ["H", 0.0, 0.3333, 0.3551], ["Si", 0.9999, 0.5022, 0.9991], ["Si", 0.1647, 0.8349, 0.9975], ["Si", 0.001, 0.9982, 0.0001], ["Si", 0.1705, 0.3339, 0.9996], ["Si", 0.3321, 0.6669, 0.9979], ["Si", 0.3294, 0.1645, 0.0017], ["Si", 0.5002, 0.4996, 0.9995], ["Si", 0.665, 0.8282, 0.9979], ["Si", 0.499, 0.9968, 0.9998], ["Si", 0.6636, 0.3296, 0.9996], ["Si", 0.833, 0.6607, 0.9969], ["Si", 0.8324, 0.1645, 0.0074], ["C", 0.1663, 0.6674, 0.013], ["C", 0.3332, 0.999, 0.0138], ["C", 0.1646, 0.1666, 0.015], ["C", 0.3343, 0.5014, 0.0137], ["C", 0.4996, 0.831, 0.0137], ["C", 0.4983, 0.3324, 0.0142], ["C", 0.6676, 0.6644, 0.0133], ["C", 0.832, 0.9969, 0.0136], ["C", 0.6652, 0.1643, 0.0146], ["C", 0.8322, 0.4961, 0.0138], ["C", 0.9975, 0.83, 0.0135], ["C", 0.0012, 0.3338, 0.013], ["Si", 0.1666, 0.6676, 0.0563], ["Si", 0.3326, 0.9988, 0.0568], ["Si", 0.1667, 0.1668, 0.0574], ["Si", 0.3343, 0.5008, 0.0567], ["Si", 0.4992, 0.8318, 0.0566], ["Si", 0.5, 0.334, 0.0571], ["Si", 0.6667, 0.666, 0.0564], ["Si", 0.8325, 0.9984, 0.0576], ["Si", 0.6659, 0.1662, 0.058], ["Si", 0.8332, 0.5002, 0.0566], ["Si", 0.9995, 0.8319, 0.0564], ["Si", 0.0007, 0.3341, 0.0576], ["C", 0.1667, 0.5, 0.0714], ["C", 0.3333, 0.8333, 0.0714], ["C", 0.1667, 1.0, 0.0714], ["C", 0.3333, 0.3333, 0.0714], ["C", 0.5, 0.6667, 0.0714], ["C", 0.5, 0.1667, 0.0714], ["C", 0.6667, 0.5, 0.0714], ["C", 0.8333, 0.8333, 0.0714], ["C", 0.6667, 1.0, 0.0714], ["C", 0.8333, 0.3333, 0.0714], ["C", 0.0, 0.6667, 0.0714], ["C", 0.0, 0.1667, 0.0714], ["Si", 0.1667, 0.5, 0.1144], ["Si", 0.3333, 0.8333, 0.1144], ["Si", 0.1667, 1.0, 0.1144], ["Si", 0.3333, 0.3333, 0.1144], ["Si", 0.5, 0.6667, 0.1144], ["Si", 0.5, 0.1667, 0.1144], ["Si", 0.6667, 0.5, 0.1144], ["Si", 0.8333, 0.8333, 0.1144], ["Si", 0.6667, 1.0, 0.1144], ["Si", 0.8333, 0.3333, 0.1144], ["Si", 0.0, 0.6667, 0.1144], ["Si", 0.0, 0.1667, 0.1144], ["C", 0.1667, 0.6667, 0.1287], ["C", 0.3333, 0.0, 0.1287], ["C", 0.1667, 0.1667, 0.1287], ["C", 0.3333, 0.5, 0.1287], ["C", 0.5, 0.8333, 0.1287], ["C", 0.5, 0.3333, 0.1287], ["C", 0.6667, 0.6667, 0.1287], ["C", 0.8333, 0.0, 0.1287], ["C", 0.6667, 0.1667, 0.1287], ["C", 0.8333, 0.5, 0.1287], ["C", 0.0, 0.8333, 0.1287], ["C", 0.0, 0.3333, 0.1287], ["Si", 0.1667, 0.6667, 0.1716], ["Si", 0.3333, 0.0, 0.1716], ["Si", 0.1667, 0.1667, 0.1716], ["Si", 0.3333, 0.5, 0.1716], ["Si", 0.5, 0.8333, 0.1716], ["Si", 0.5, 0.3333, 0.1716], ["Si", 0.6667, 0.6667, 0.1716], ["Si", 0.8333, 0.0, 0.1716], ["Si", 0.6667, 0.1667, 0.1716], ["Si", 0.8333, 0.5, 0.1716], ["Si", 0.0, 0.8333, 0.1716], ["Si", 0.0, 0.3333, 0.1716], ["C", 1.0, 0.5, 0.1858], ["C", 0.1667, 0.8333, 0.1858], ["C", 0.0, 0.0, 0.1858], ["C", 0.1667, 0.3333, 0.1858], ["C", 0.3333, 0.6667, 0.1858], ["C", 0.3333, 0.1667, 0.1858], ["C", 0.5, 0.5, 0.1858], ["C", 0.6667, 0.8333, 0.1858], ["C", 0.5, 1.0, 0.1858], ["C", 0.6667, 0.3333, 0.1858], ["C", 0.8333, 0.6667, 0.1858], ["C", 0.8333, 0.1667, 0.1858], ["Si", 1.0, 0.5, 0.2288], ["Si", 0.1667, 0.8333, 0.2288], ["Si", 0.0, 0.0, 0.2288], ["Si", 0.1667, 0.3333, 0.2288], ["Si", 0.3333, 0.6667, 0.2288], ["Si", 0.3333, 0.1667, 0.2288], ["Si", 0.5, 0.5, 0.2288], ["Si", 0.6667, 0.8333, 0.2288], ["Si", 0.5, 1.0, 0.2288], ["Si", 0.6667, 0.3333, 0.2288], ["Si", 0.8333, 0.6667, 0.2288], ["Si", 0.8333, 0.1667, 0.2288], ["C", 0.1667, 0.6667, 0.2431], ["C", 0.3333, 0.0, 0.2431], ["C", 0.1667, 0.1667, 0.2431], ["C", 0.3333, 0.5, 0.2431], ["C", 0.5, 0.8333, 0.2431], ["C", 0.5, 0.3333, 0.2431], ["C", 0.6667, 0.6667, 0.2431], ["C", 0.8333, 0.0, 0.2431], ["C", 0.6667, 0.1667, 0.2431], ["C", 0.8333, 0.5, 0.2431], ["C", 0.0, 0.8333, 0.2431], ["C", 0.0, 0.3333, 0.2431], ["H", 0.1667, 0.6667, 0.2674], ["H", 0.3333, 0.0, 0.2674], ["H", 0.1667, 0.1667, 0.2674], ["H", 0.3333, 0.5, 0.2674], ["H", 0.5, 0.8333, 0.2674], ["H", 0.5, 0.3333, 0.2674], ["H", 0.6667, 0.6667, 0.2674], ["H", 0.8333, 0.0, 0.2674], ["H", 0.6667, 0.1667, 0.2674], ["H", 0.8333, 0.5, 0.2674], ["H", 0.0, 0.8333, 0.2674], ["H", 0.0, 0.3333, 0.2674], ["O", 0.9926, 0.5036, 0.6583], ["N", 0.7773, 0.7438, 0.8858], ["Zr", 0.1016, 0.3035, 0.7512], ["Zr", 0.4328, 0.507, 0.7368], ["O", 0.3211, 0.8191, 0.7128], ["Zr", 0.3405, 0.9807, 0.8753], ["O", 0.1845, 0.3511, 0.9626], ["Zr", 0.5802, 0.5239, 0.8014], ["O", 0.9729, 0.2419, 0.8538], ["O", 0.742, 0.3358, 0.7234], ["O", 0.8822, 0.7007, 0.7117], ["Zr", 0.9775, 0.5332, 0.8072], ["O", 0.2063, 0.0318, 0.7127], ["O", 0.807, 0.1587, 0.6614], ["O", 0.7204, 0.1224, 0.8193], ["N", 0.6654, 0.8209, 0.9592], ["O", 0.1911, 0.3242, 0.6606], ["N", 0.0111, 0.1758, 0.7131], ["O", 0.5105, 0.9968, 0.9631], ["Zr", 0.4666, 0.4256, 0.8691], ["O", 0.6183, 0.9652, 0.7716], ["N", 0.649, 0.3097, 0.9612], ["O", 0.546, 0.1135, 0.8617], ["O", 0.2856, 0.2932, 0.7273], ["O", 0.501, 0.6663, 0.9081], ["Ti", 0.3134, 0.9955, 0.6843], ["O", 0.1203, 0.8911, 0.892], ["Zr", 0.7114, 0.1906, 0.7575], ["Zr", 0.9743, 0.8334, 0.7931], ["Zr", 0.6927, 0.6724, 0.9319], ["O", 0.4581, 0.3668, 0.7717], ["O", 0.9403, 0.6993, 0.8316], ["N", 0.9918, 0.0256, 0.664], ["Ti", 0.1526, 0.171, 0.6866], ["O", 0.8394, 0.6657, 0.6574], ["O", 0.4795, 0.1358, 0.7128], ["O", 0.3408, 0.2645, 0.8439], ["Zr", 0.0121, 0.6639, 0.6833], ["Zr", 0.4947, 0.998, 0.8094], ["O", 0.1441, 0.5175, 0.7859], ["O", 0.9102, 0.2344, 0.7722], ["O", 0.316, 0.1652, 0.9644], ["Zr", 0.7414, 0.1361, 0.8677], ["O", 0.789, 0.9621, 0.8509], ["Zr", 0.6939, 0.834, 0.7583], ["Ti", 0.3053, 0.4905, 0.9354], ["O", 0.6417, 0.4657, 0.8413], ["N", 0.4794, 0.5884, 0.8405], ["Zr", 0.1633, 0.6942, 0.9302], ["O", 0.4784, 0.6298, 0.7778], ["Zr", 0.82, 0.5763, 0.8681], ["Zr", 0.3594, 0.1589, 0.7466], ["Zr", 0.6026, 0.7825, 0.868], ["O", 0.7073, 0.0814, 0.7152], ["Zr", 0.0307, 0.4265, 0.8751], ["Zr", 0.8228, 0.5459, 0.7443], ["Zr", 0.3362, 0.6431, 0.8154], ["O", 0.4664, 0.8325, 0.8406], ["Zr", 0.6969, 0.6813, 0.6886], ["N", 0.4962, 0.9957, 0.6647], ["Ti", 0.4563, 0.8106, 0.6865], ["O", 0.5325, 0.5308, 0.661], ["O", 0.6194, 0.5238, 0.7216], ["N", 0.3289, 0.6667, 0.9581], ["O", 0.9786, 0.5849, 0.9004], ["O", 0.5159, 0.7042, 0.7138], ["O", 0.8714, 0.4291, 0.8483], ["N", 0.6528, 0.4531, 0.9056], ["N", 0.0495, 0.0089, 0.8295], ["O", 0.0018, 0.5044, 0.9614], ["O", 0.1588, 0.5743, 0.8427], ["Ti", 0.6523, 0.1889, 0.689], ["O", 0.18, 0.5046, 0.9098], ["O", 0.4947, 0.4929, 0.961], ["O", 0.0228, 0.5691, 0.7225], ["O", 0.3419, 0.6788, 0.6597], ["O", 0.6604, 0.8372, 0.6614], ["O", 0.6374, 0.9589, 0.8968], ["O", 0.2391, 0.5082, 0.7352], ["O", 0.0362, 0.0753, 0.9058], ["O", 0.2041, 0.027, 0.7769], ["O", 0.7847, 0.8762, 0.7162], ["O", 0.3097, 0.9952, 0.8299], ["O", 0.3388, 0.8266, 0.9043], ["Zr", 0.9638, 0.9417, 0.873], ["Zr", 0.5193, 0.8561, 0.9349], ["N", 0.1721, 0.8408, 0.6611], ["O", 0.6657, 0.319, 0.6598], ["O", 0.5118, 0.1426, 0.7761], ["N", 0.0286, 0.6891, 0.773], ["Zr", 0.1995, 0.6772, 0.7503], ["Ti", 0.2256, 0.1288, 0.8142], ["Ti", 0.852, 0.0446, 0.6913], ["O", 0.342, 0.8, 0.7872], ["O", 0.0086, 0.0035, 0.9638], ["O", 0.3655, 0.1247, 0.9085], ["N", 0.1635, 0.8429, 0.9585], ["N", 0.7539, 0.666, 0.7776], ["Zr", 0.9189, 0.1118, 0.8105], ["O", 0.8375, 0.2938, 0.902], ["O", 0.3546, 0.3746, 0.9101], ["O", 0.8002, 0.4067, 0.7814], ["Zr", 0.8162, 0.4371, 0.9335], ["Zr", 0.4826, 0.3045, 0.9349], ["Zr", 0.153, 0.0154, 0.9332], ["N", 0.8784, 0.9549, 0.7804], ["N", 0.8245, 0.6365, 0.9582], ["O", 0.3171, 0.1483, 0.6601], ["O", 0.1459, 0.2392, 0.7927]]}, "definitions": "The barrier for holes is the channel's valence edge less the insulator's, and that for electrons is the insulator's conduction edge less the channel's. By our own rule, the glass's valence edge passes over one filled level for every 20 anions, which in oxides usually puts it 0.2 to 0.7 eV under the highest, and with nitrogen can put it further. Its conduction edge passes over up to as many empty levels that are spread over fewer than ten atoms.", "run_times": ["r²SCAN and HSE06 on the channel's crystal (8 atoms): 8 s on 16 vCPUs (Intel Xeon).", "melt, quench and vibrations of the glass with PET-MAD, 6 runs (99 atoms): 643 to 735 s each on 4 vCPUs (Intel Xeon).", "r²SCAN relaxation of the glass in the DFT code, 6 runs (99 atoms): 232 to 720 s each on 16 vCPUs (Intel Xeon).", "levels of the glass in the DFT code, once with HSE06 and twice with dielectric-dependent PBE0, 6 runs (99 atoms): 301 to 683 s each on 16 vCPUs (Intel Xeon).", "melt and quench of the insulator on the channel with PET-MAD, 10 runs (277 atoms): 645 to 2,069 s each on 16 vCPUs (AMD EPYC, Intel Xeon).", "r²SCAN relaxation of the stack in the DFT code, 10 runs (373 atoms): 207 to 551 s each on 16 vCPUs (Intel Xeon)."]}